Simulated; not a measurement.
{"formula": "InGa2As3", "space_group": "Cc", "property": "point defect", "of": {"defect": "Ga on In's site"}, "method": {"name": "r²SCAN+rVV10 supercell at one k-point, searched from several starting structures in PBEsol, corrected for its size, and set against HSE06's band edges", "program": "VASP 6.6.1, with our DFT code for the band edges and the permittivity, and pydefect 0.10.1 for the correction", "known_error": "This sort of defect wasn't checked systematically, but donors' levels deeper than 0.1 eV were 0.4 eV from measured ones on average, and anion vacancies' 0.6 eV; formation energies were 0.5 eV off for Schottky and Frenkel pairs, nearly all in halides, and a like calculation of neutral oxygen vacancies was 0.8 eV off."}, "notes": ["Charges from +2 to −2 were calculated, in a supercell of 48 atoms whose images lie 10.8 Å apart. There, at one mean-value k-point, away from Γ, VASP relaxed 15 defect structures with PBEsol, and then, with r²SCAN+rVV10, the best at each charge that the defect held. A relaxation stops, often at its first step in the second functional, once it is predicted to gain under 4 meV more in the first or 8 meV in the second, and that gain is counted. One that runs out of steps may have up to 50 meV left. The size correction (after Kumagai and Oba) uses a static permittivity of 14.3 to 14.4 by axis.", "An electron that might trap itself beside it wasn't sought. Only the nearest neighbours are listed, so longer bonds may be left out."], "caution": "Some of these results are doubtful; see the notes after them.", "structure": {"cell": {"a": 7.085, "b": 12.295, "c": 7.073, "beta": 109.27}, "sites": [["In", "4a", 0, 0.086, 0], ["Ga", "4a", 0.0003, 0.417, -0.0001], ["Ga", "4a", 0.4992, 0.246, -0.0006], ["As", "4a", 0.364, 0.4071, 0.1102], ["As", "4a", 0.3675, 0.2399, 0.6302], ["As", "4a", 0.3918, 0.0817, 0.1321]], "relaxed_in": "r²SCAN+rVV10", "starting_structure": "a calculated one from the Alexandria database"}, "values": {"host_band_gap_eV": 1.01, "stable_charges": [0], "transition_levels": [], "formation_energy_with_fermi_level_at_valence_band_top_eV": {"0": 0.03}, "formation_energy_with_fermi_level_in_mid_gap_eV": 0.03, "growth_for_these_energies": {"favours_the_defect": "most", "chemical_potentials_from_elements_at_0_K_eV": {"Ga": -0.16, "In": 0.0}, "in_equilibrium_with": ["the phases into which the crystal would decompose, in its place", "solid GaAs from the Materials Project", "solid InAs from the Materials Project"]}}, "ground_state": {"method": "r²SCAN+rVV10", "program": "our DFT code", "energy_above_hull_meV_per_atom": 11, "magnetic_order": "none"}, "notes_on_the_results": {"notes": ["Aligned by the mean electrostatic potential, HSE06's valence-band top lies 0.15 eV below r²SCAN+rVV10's, and its conduction-band bottom 0.23 eV above r²SCAN+rVV10's, whose gap is 0.63 eV with the supercell's settings. Unless it is said below, a deep level stays put while those edges move, so its depth changes by that edge's shift.", "The defect is neutral at every Fermi level, with no level in the gap.", "At a charge of 0, it has 4 As at 2.46 to 2.49 Å, where In had 4 As at 2.62 Å.", "These energies put the crystal 11 meV per atom above its competing phases of other formulas, which is within the functional's error, so it is taken as level with them, which narrows the chemical potentials' range or fixes them.", "With the Fermi level at the valence-band top, the formation energy is 4.53 eV at a charge of −2. By these runs that charge is never stable, and in a larger cell the defect may not keep it.", "The remaining notes are on the crystal's structure and ground state.", "At its size, the gap in r²SCAN+rVV10 is typically 20 to 40% too narrow, by our tests, and can be under half the real one."]}, "run_times": {"this_property": ["Our DFT code, r²SCAN single point, 2 runs (12 atoms): 11 s (36 k-points) and 29 s (135 k-points) on 4 vCPUs (AMD EPYC).", "Our DFT code, r²SCAN single point with band energies (12 atoms, 100 k-points, bands at 150 k-points): 32 s on 16 vCPUs (AMD EPYC).", "Our DFT code, r²SCAN single point with band energies, 2 runs (12 atoms): 19 s (4×4×4 k-mesh, bands at 4 k-points) and 25 s (100 k-points, bands at 5 k-points) on 4 vCPUs (AMD EPYC).", "Our DFT code, HSE06 single point with band energies (12 atoms, 4×4×4 k-mesh, bands at 2 k-points): 3.1 min on 16 vCPUs (AMD EPYC).", "Our DFT code, r²SCAN DFPT Γ-point phonons, permittivity and Born charges with their ground state (12 atoms, 135 k-points, further k-points of its own for the field's response): 3.8 min on 16 vCPUs (AMD EPYC).", "pydefect, finite-size charge corrections, 13 runs: 2 to 3 s each on 4 vCPUs (AMD EPYC), summing to 29 s.", "Its runs, timed or not, include those on the perfect crystal, and any on an element, but not those behind its hull of competing phases."]}}